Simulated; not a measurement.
{"material": "amorphous SiO₂/largely crystalline HfO₂ with an oxide layer of 50% La and 50% Tm", "family": "dipole layers between amorphous silica and largely crystalline hafnia", "design": {"dopant": "La", "codopant": "Tm", "share": 50}, "added_cations_1e14_per_cm2": {"La": 3.63, "Tm": 3.63}, "method": "Learned potentials made this structure. NEP89 quenched the two films, and PET-MAD relaxed them, and then, with every mass set to 25 u, melted the middle of the stack at 5000 K, held it at 3200 K for 4.5 ps, cooled it to 1400 K in 9 ps and then to 100 K, and relaxed it. r²SCAN in our DFT code at 500 eV (PAW, Γ point, dipole correction) then relaxed it for up to 12 steps, towards 0.12 eV/Å. Atoms tagged 0 stayed where the potentials put them, and those tagged 2 moved as one body. The undoped stacks' and crystalline oxides' values were calculated beforehand in our DFT code, with the same PAW files. A threshold shift is the vacuum step of a blank, which is the same stack with a layer of HfO₂, less this stack's. The learned potential is poor for open 4f shells, so it melted Lu in place of Tm, and only the DFT relaxation tells the two apart. There Tm is trivalent, with its 4f electrons held in the core, so their levels are left out of the gap.", "check_against_measurements": "This method missed its check: for six elements, differences between mean shifts were 0.32 V off, where 0.25 was allowed and predicting no change gives 0.44. That supports a large change's direction, and not its size. The other quantities are unchecked. No measured shift was compared for Tm.", "limits": "There is no silicon channel, gate metal or fixed charge, and the layer was put at the interface by hand. The potentials have no explicit long-range electrostatics. PET-MAD's energies favour large dipoles more than r²SCAN's do, so it probably exaggerates differences between layers. The slab's free faces can set its gap. The melt's height is fixed by an assumed volume for each oxide, which the added thickness mostly repeats.", "note": "This is one small glass. Its step scatters from glass to glass by 0.6 to 1.2 V, depending on the layer, so only the mean of many is a prediction. A state's shares are as our DFT code divides it among the atoms, and another division would give other shares.", "caution": "Some of these results are doubtful; see the notes after them.", "zero_of_the_shifts": "The blank only adds HfO₂ to HfO₂, which should shift nothing, yet its vacuum step lies 0.26 ± 0.05 V from that of the stack with no layer, for an unknown cause. So the zero of these shifts is unsure by about that much, and those from the blank were mostly more negative than the measured ones.", "threshold_shift_of_all_cells_V": {"mean": -0.441, "standard_error": 0.075, "cells": 128, "mean_from_the_stack_with_no_layer": -0.177}, "r2SCAN": {"vacuum_step_hafnia_less_silica_eV": -1.597, "slab_gap_eV": 3.959, "highest_filled_state_shares": {"O": 0.9, "Si": 0.01, "Hf": 0.0, "Tm": 0.02, "La": 0.07}, "lowest_empty_state_shares": {"O": 0.4, "Si": 0.0, "Hf": 0.59, "Tm": 0.0, "La": 0.0}, "threshold_shift_V": -0.244, "largest_force_left_eV_per_angstrom": 0.108, "dopants": {"La": {"effective_coordination_number": 4.24, "oxygen_bond_angstrom": 2.358, "share_of_its_oxygens_on_Si": 0.59, "share_of_its_oxygens_on_Hf": 0.41}, "Tm": {"effective_coordination_number": 5.26, "oxygen_bond_angstrom": 2.191, "share_of_its_oxygens_on_Si": 0.5, "share_of_its_oxygens_on_Hf": 0.55}}, "Si_O_Si_bridges": 39, "oxygens_on_one_Si": 18, "O_O_bonds": 0}, "structure_from_the_learned_potentials": {"cell_angstrom": [10.5, 10.5, 29.0], "elements": "O Si O Si O O Si Si O Si O Si O O O O Si O O O O Si Si O O O Si O O O O O Si O O O O Si O O O O Si O O Si Si Si O O O Si O O Si O O O O O O Si Si O O O O O Si Si Si Si O Hf O O Hf O O O Hf Hf O O O Hf O Hf O Hf O O Hf O O O O Hf O O O O O Hf Hf O O Hf Hf O O Hf Hf O Hf O O Hf O O O O O O O O Hf O Hf O Hf O O O O O O Hf O O O Hf Hf Hf Tm O Tm O Tm O La La O O Tm O O O O La O O La O", "tags": "00111000011111000101011110011001010101110110101111110011011000000000001111222222211212111121222212111111212122222222212111122221112212121111211111111111111111111111", "positions_angstrom": [[10.264, 2.8, 5.297], [2.263, 7.018, 6.841], [2.249, 6.898, 14.368], [8.352, 2.327, 11.25], [6.437, 8.626, 10.332], [3.798, 2.827, 8.086], [10.419, 5.594, 7.337], [8.931, 3.667, 5.806], [3.517, 6.931, 5.838], [5.863, 8.739, 15.666], [5.179, 1.811, 12.924], [3.343, 3.371, 9.532], [6.863, 2.947, 11.157], [5.829, 0.64, 10.606], [2.628, 7.058, 8.422], [5.298, 7.05, 7.662], [6.586, 6.3, 8.254], [8.326, 0.834, 11.79], [7.691, 7.498, 8.319], [8.62, 7.028, 10.633], [1.378, 5.684, 6.658], [0.537, 9.768, 9.855], [6.41, 2.043, 16.776], [9.198, 2.423, 9.803], [1.486, 8.582, 10.475], [4.754, 1.205, 6.145], [3.985, 2.627, 6.482], [6.484, 6.889, 12.341], [5.768, 5.262, 18.379], [5.816, 10.239, 8.115], [1.142, 0.468, 5.927], [3.976, 9.512, 9.915], [9.658, 3.0, 8.367], [5.489, 1.848, 15.487], [2.437, 2.69, 5.933], [3.291, 2.837, 14.621], [10.167, 6.987, 8.113], [6.948, 7.133, 10.851], [1.864, 3.002, 9.922], [7.267, 8.418, 16.551], [7.506, 3.908, 5.019], [3.53, 7.142, 10.966], [5.559, 9.843, 9.704], [3.308, 9.922, 7.237], [1.302, 5.848, 10.649], [5.055, 7.336, 6.075], [3.043, 8.717, 10.946], [9.082, 7.652, 9.152], [6.374, 5.968, 9.826], [9.302, 3.268, 12.186], [9.551, 9.133, 9.604], [5.532, 2.03, 11.354], [1.452, 8.335, 6.333], [1.031, 9.946, 8.333], [2.632, 6.22, 9.846], [0.673, 0.396, 11.02], [5.306, 8.948, 5.851], [3.596, 4.967, 9.542], [6.442, 9.448, 14.365], [5.923, 6.235, 5.209], [10.247, 4.506, 8.519], [1.723, 9.815, 6.912], [6.281, 4.722, 5.78], [6.855, 5.044, 7.27], [4.933, 3.802, 5.852], [8.547, 2.899, 7.188], [9.44, 5.187, 6.115], [0.447, 2.175, 7.782], [0.943, 2.064, 6.212], [4.836, 10.209, 6.809], [4.872, 2.723, 14.246], [1.72, 3.017, 14.354], [8.729, 1.149, 14.733], [1.361, 10.099, 13.346], [0.698, 6.389, 23.917], [0.692, 8.831, 23.979], [9.447, 2.443, 23.556], [2.443, 6.438, 21.959], [4.193, 6.388, 23.916], [2.444, 1.19, 21.975], [2.443, 7.684, 23.548], [4.114, 3.934, 18.732], [4.241, 2.574, 20.237], [9.444, 9.163, 22.166], [9.554, 0.057, 18.284], [5.946, 2.443, 23.556], [0.731, 8.302, 16.728], [6.012, 1.495, 19.914], [6.178, 8.364, 19.01], [2.446, 6.515, 19.743], [5.941, 6.442, 21.958], [9.537, 5.762, 14.458], [0.696, 5.025, 22.441], [2.444, 3.908, 22.159], [7.695, 8.831, 23.981], [0.695, 3.587, 23.975], [7.584, 0.006, 20.196], [9.444, 7.686, 23.549], [7.647, 2.637, 20.061], [4.142, 5.245, 20.341], [7.735, 5.662, 20.207], [2.932, 7.694, 17.93], [4.392, 0.043, 20.158], [9.65, 6.462, 19.819], [4.194, 10.277, 22.457], [0.831, 7.763, 19.836], [9.447, 6.438, 21.962], [2.736, 8.111, 15.851], [7.696, 10.279, 22.459], [5.946, 3.913, 22.162], [7.696, 1.145, 23.934], [2.445, 2.44, 23.557], [0.694, 10.277, 22.458], [9.448, 3.909, 22.157], [7.698, 5.025, 22.438], [0.698, 1.144, 23.933], [4.193, 8.829, 23.977], [0.614, 9.278, 18.541], [4.196, 1.143, 23.932], [0.806, 2.502, 19.905], [2.519, 5.126, 18.274], [0.849, 3.297, 15.696], [0.716, 5.268, 20.282], [5.946, 9.167, 22.169], [7.698, 3.588, 23.971], [5.945, 1.194, 21.975], [5.944, 7.685, 23.548], [2.259, 9.803, 15.031], [7.731, 9.502, 18.328], [0.658, 0.024, 20.322], [4.194, 5.024, 22.44], [2.444, 9.163, 22.166], [9.524, 5.458, 18.024], [9.445, 1.19, 21.976], [2.411, 10.263, 18.461], [7.693, 6.39, 23.912], [2.713, 2.542, 18.164], [2.462, 1.353, 19.815], [9.116, 8.061, 18.649], [5.619, 2.656, 18.103], [4.194, 3.586, 23.973], [9.524, 1.513, 19.784], [4.172, 9.12, 18.664], [5.8, 6.569, 19.878], [0.745, 2.549, 11.517], [10.21, 9.014, 13.458], [7.779, 4.102, 18.456], [2.974, 9.327, 12.422], [8.245, 10.16, 13.494], [4.064, 7.728, 20.159], [9.047, 3.257, 14.676], [0.442, 6.359, 12.758], [1.392, 4.074, 13.145], [5.426, 4.211, 14.034], [0.854, 3.69, 17.998], [1.208, 1.63, 13.529], [4.76, 9.405, 16.733], [7.456, 3.235, 16.475], [6.837, 0.693, 17.61], [4.569, 6.209, 13.318], [4.823, 7.498, 15.242], [9.448, 2.772, 18.232], [9.36, 7.106, 16.185], [4.297, 2.782, 10.697]]}, "structure_after_r2SCAN": {"cell_angstrom": [10.5, 10.5, 29.0], "elements": "O Si O Si O O Si Si O Si O Si O O O O Si O O O O Si Si O O O Si O O O O O Si O O O O Si O O O O Si O O Si Si Si O O O Si O O Si O O O O O O Si Si O O O O O Si Si Si Si O Hf O O Hf O O O Hf Hf O O O Hf O Hf O Hf O O Hf O O O O Hf O O O O O Hf Hf O O Hf Hf O O Hf Hf O Hf O O Hf O O O O O O O O Hf O Hf O Hf O O O O O O Hf O O O Hf Hf Hf Tm O Tm O Tm O La La O O Tm O O O O La O O La O", "tags": "00111000011111000101011110011001010101110110101111110011011000000000001111222222211212111121222212111111212122222222212111122221112212121111211111111111111111111111", "positions_angstrom": [[10.264, 2.8, 5.297], [2.263, 7.018, 6.841], [2.411, 6.871, 14.19], [8.361, 2.352, 11.208], [6.463, 8.601, 10.336], [3.798, 2.827, 8.086], [10.419, 5.594, 7.337], [8.931, 3.667, 5.806], [3.517, 6.931, 5.838], [5.994, 8.739, 15.407], [5.322, 1.728, 12.822], [3.37, 3.369, 9.525], [6.879, 2.962, 11.014], [5.858, 0.615, 10.53], [2.628, 7.058, 8.422], [5.298, 7.05, 7.662], [6.586, 6.3, 8.254], [8.34, 0.856, 11.716], [7.691, 7.498, 8.319], [8.651, 7.005, 10.609], [1.378, 5.684, 6.658], [0.543, 9.742, 9.846], [6.597, 2.013, 16.552], [9.251, 2.413, 9.799], [1.488, 8.544, 10.451], [4.754, 1.205, 6.145], [3.985, 2.627, 6.482], [6.572, 6.848, 12.334], [6.019, 5.31, 18.051], [5.816, 10.239, 8.115], [1.142, 0.468, 5.927], [4.002, 9.438, 9.874], [9.658, 3.0, 8.367], [5.605, 1.729, 15.353], [2.437, 2.69, 5.933], [3.435, 2.734, 14.462], [10.167, 6.987, 8.113], [6.986, 7.107, 10.836], [1.884, 2.999, 9.862], [7.449, 8.477, 16.227], [7.506, 3.908, 5.019], [3.494, 7.103, 10.976], [5.575, 9.798, 9.681], [3.308, 9.922, 7.237], [1.293, 5.785, 10.531], [5.055, 7.336, 6.075], [3.05, 8.69, 10.918], [9.086, 7.652, 9.138], [6.389, 5.95, 9.821], [9.304, 3.278, 12.157], [9.549, 9.131, 9.602], [5.584, 2.004, 11.257], [1.452, 8.335, 6.333], [1.031, 9.946, 8.333], [2.651, 6.189, 9.811], [0.696, 0.366, 11.013], [5.306, 8.948, 5.851], [3.65, 4.96, 9.539], [6.426, 9.462, 14.067], [5.923, 6.235, 5.209], [10.247, 4.506, 8.519], [1.723, 9.815, 6.912], [6.281, 4.722, 5.78], [6.855, 5.044, 7.27], [4.933, 3.802, 5.852], [8.547, 2.899, 7.188], [9.44, 5.187, 6.115], [0.447, 2.175, 7.782], [0.943, 2.064, 6.212], [4.836, 10.209, 6.809], [5.014, 2.627, 14.128], [1.888, 2.996, 14.207], [8.914, 0.942, 14.614], [1.364, 10.098, 13.265], [0.965, 6.405, 23.6], [0.96, 8.847, 23.661], [9.715, 2.459, 23.238], [2.711, 6.454, 21.641], [4.461, 6.404, 23.598], [2.712, 1.207, 21.657], [2.711, 7.7, 23.23], [4.36, 3.971, 18.437], [4.49, 2.605, 19.95], [9.711, 9.179, 21.848], [9.797, 0.056, 17.961], [6.214, 2.459, 23.239], [0.932, 8.229, 16.5], [6.269, 1.508, 19.608], [6.428, 8.38, 18.721], [2.707, 6.55, 19.439], [6.209, 6.458, 21.64], [9.685, 5.641, 14.315], [0.964, 5.042, 22.123], [2.712, 3.925, 21.841], [7.963, 8.847, 23.663], [0.962, 3.604, 23.657], [7.867, 0.008, 19.905], [9.712, 7.703, 23.231], [7.899, 2.648, 19.775], [4.411, 5.27, 20.032], [7.987, 5.667, 19.901], [3.139, 7.741, 17.693], [4.641, 0.073, 19.869], [9.907, 6.478, 19.511], [4.462, 10.294, 22.139], [1.074, 7.771, 19.554], [9.715, 6.455, 21.644], [2.885, 8.121, 15.634], [7.963, 10.295, 22.141], [6.214, 3.93, 21.844], [7.964, 1.162, 23.616], [2.713, 2.457, 23.239], [0.962, 10.294, 22.14], [9.716, 3.925, 21.839], [7.966, 5.041, 22.12], [0.966, 1.16, 23.616], [4.46, 8.845, 23.659], [0.858, 9.288, 18.26], [4.464, 1.159, 23.614], [1.036, 2.5, 19.621], [2.795, 5.183, 17.959], [1.08, 3.33, 15.566], [0.977, 5.264, 19.944], [6.213, 9.183, 21.851], [7.966, 3.604, 23.654], [6.213, 1.211, 21.657], [6.212, 7.701, 23.23], [2.338, 9.828, 14.9], [7.973, 9.505, 18.039], [0.892, 0.027, 20.018], [4.462, 5.041, 22.122], [2.711, 9.18, 21.848], [9.77, 5.462, 17.739], [9.713, 1.206, 21.658], [2.651, 10.289, 18.18], [7.96, 6.407, 23.594], [2.953, 2.59, 17.89], [2.719, 1.388, 19.502], [9.341, 8.069, 18.376], [5.873, 2.712, 17.86], [4.462, 3.602, 23.655], [9.761, 1.507, 19.464], [4.41, 9.148, 18.402], [6.06, 6.591, 19.564], [0.752, 2.547, 11.441], [10.298, 8.869, 13.378], [8.008, 4.112, 18.17], [2.989, 9.37, 12.354], [8.305, 10.037, 13.311], [4.328, 7.748, 19.881], [9.328, 3.079, 14.605], [0.558, 6.347, 12.629], [1.566, 4.042, 12.997], [5.565, 4.116, 13.98], [1.074, 3.774, 17.8], [1.23, 1.636, 13.467], [4.953, 9.449, 16.481], [7.628, 3.191, 16.199], [7.009, 0.705, 17.449], [4.661, 6.063, 13.237], [4.978, 7.456, 15.084], [9.676, 2.771, 17.916], [9.52, 7.121, 15.89], [4.299, 2.758, 10.7]]}, "notes_on_the_results": {"known_limit": "Where our DFT code holds a lanthanide's 4f shell in the core, it uses pslibrary's PAW files with an added f projector. That projector was set by agreement with VASP, so a repeat in VASP isn't wholly independent. "}, "run_times": ["melt and quench of 2 cells with the learned potential PET-MAD, 64 runs (164 atoms): 2,121 to 5,505 s each on 4 vCPUs (AMD EPYC, Intel Xeon).", "r²SCAN relaxation in our DFT code, 128 runs (164 atoms): 119 to 1,366 s each on 16 vCPUs (AMD EPYC, Intel Xeon).", "HSE06 single point in our DFT code, 4 runs (164 atoms): 464 to 1,400 s each on 16 vCPUs (AMD EPYC, Intel Xeon)."]}